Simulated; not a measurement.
{"step": "CH3CH2CHC* → CH3CHCHC* + H*", "face": "CsCl-type RuSi(110)", "about": "Part of a network of reactions for the thermal atomic layer deposition of RuSi on itself. The slab was cut from the crystal at rev-vdW-DF2's lattice (a = 2.931 Å), and is 6.3 Å thick, with its lowest 50% of atoms held and Ru and Si outermost. In rev-vdW-DF2 it had the lowest surface energy of 8 endings of 5 low-index faces that aren't polar, each in its smallest cell, at chemical potentials midway between those of the film's equilibria with its two neighbouring solids. In rev-vdW-DF2's tests of this slab with Cl, CO and an adatom, a finer k-mesh than the energies' moved an energy of adsorption by up to 0.03 eV (1.5%), a wider cell (where the site was the same) by 0.02 eV (1.1%), and more held layers by 0.04 eV (2.2%), where the percentages are of those energies' mean size. The film is taken to be this form of the crystal, though it may grow in another, or be amorphous.", "method": "Plane-wave PAW DFT in our DFT code. rev-vdW-DF2 made the structures and vibrations, from starts that learned potentials proposed, and r²SCAN+rVV10, optB88-vdW and RPBE are single points on those structures. optB88-vdW is close kin to rev-vdW-DF2, so their agreement shows little, and RPBE has no dispersion, so it binds large fragments too weakly. A star marks what is adsorbed. Each fragment is alone in its cell on a clean face, where a film that grows is crowded and rough. Energies are electronic, with no zero-point energy unless they say so. The slab is Ru32Si32, with its lowest 32 atoms held, in a cell of 0.97 nm² by 25 Å, with a dipole correction. Its k-mesh is 2×2 shifted for structures and 3×3 for energies, which are extrapolated from a Gaussian smearing of 0.2 eV. Each energy had a search for lower electronic states. rev-vdW-DF2's also tested for a magnet, and the other methods have spin only where it found one. Wavenumbers are with the slab held still, so by the reduced mass the stretch of a bond to one of its atoms is too low, by up to about half where that atom is much the lighter. Reactants and products are each at their lowest found, and apart, from runs that aren't among those timed here. Atoms count as bonded within 1.22 times the sum of their covalent radii plus 0.1 Å, and hollows of different stacking aren't told apart.", "search": "The learned potential PET-MAD began 18 scans and 40 guesses with the bonds half made, and refined the lowest, which it also tried at 24 other places. Another learned potential climbed from 32 copies of the lowest tops. DFT tried 3 of the lowest paths, and a lower one may exist. Moves between sites and conformers are taken to be faster than the step. One calculator jumped between all these structures, which is the likely cause of any warning on its trajectory's energy.", "known_errors": ["Against 15 barriers of small molecules on Ru, Rh, Ir and NiAl, derived from measurements (three are those of functionals that match molecular beams, one of them RPBE), the mean absolute error was 0.41 eV (46% of the mean size) in rev-vdW-DF2, 0.50 (55%) in r²SCAN+rVV10, 0.35 (39%) in optB88-vdW and 0.16 (18%) in RPBE. On average rev-vdW-DF2 put the 7 from the gas 0.56 eV (77%) too low, the 5 splittings on the surface 0.29 eV (31%) too low and the 3 recombinations 0.28 eV (22%) too high. In rev-vdW-DF2, 29 differences between them of over 0.2 eV (0.87 on average) were 58% off, and 86% had the right sign. So rev-vdW-DF2 missed our pass mark (0.2 eV and 25%, with differences under 50% off and 85% right in sign). RPBE met it. Trends between faces are barely tested. No measured case had a halogen, a precursor or a large ligand, or was on Mo or a silicide.", "A random 162 steps were searched again on PET-MAD alone, about three times as hard and from another seed. In rev-vdW-DF2 its top was over 0.1 eV lower (about 14% of a typical barrier) in 24, and that much higher in 11. Only 10 of the lower ones were converged saddles that lead to the products, and those were at most 0.5 eV lower.", "As a test of the program alone, VASP made r²SCAN+rVV10 single points on the same structures for 1099 steps of smaller fragments without spin. Its barriers differed from our DFT code's by a mean 0.004 eV (0.6% of their mean size), and by at most 0.03."], "outcome": "The top is a saddle that was converged on DFT's forces, with a negative curvature along its mode. DFT relaxations from its two sides gave the structures before and after it. Those could stop at 0.05 eV/Å, so either may be a shelf and no true minimum.", "top_above_the_reactants_eV": {"rev-vdW-DF2": 1.3, "r²SCAN+rVV10": 1.29, "optB88-vdW": 1.4, "RPBE": 1.45, "range": "0.16 eV, 12% of their mean size (0.11 eV without RPBE)"}, "reaction_energy_eV": {"rev-vdW-DF2": 0.29, "r²SCAN+rVV10": 0.26, "optB88-vdW": 0.37, "RPBE": 0.49, "range": "0.23 eV, 65% of their mean size (0.11 eV without RPBE)", "signs": "agree"}, "rates": {"about": "By transition-state theory, at kT/h over the highest in free energy of the top and the two sides, with no tunnelling, diffusion or count of equivalent paths. Where two fragments meet, a constant is per site, and is to be multiplied by both coverages. The adsorbate's atoms vibrate harmonically on a rigid slab, with imaginary modes and those under 50 cm⁻¹ raised to that, which understates the entropy of what is loosely bound.", "°C": [200, 300, 400], "forward": {"rev-vdW-DF2_zero_point_change_to_the_top_eV": -0.12, "rev-vdW-DF2_prefactor_over_the_top_at_300_°C_per_s": "2.2e+12", "log10_rate_constant_per_s": {"rev-vdW-DF2": [-0.3, 2.0, 3.6], "r²SCAN+rVV10": [-0.2, 2.0, 3.6], "optB88-vdW": [-1.3, 1.1, 2.8], "RPBE": [-1.9, 0.6, 2.4], "range": [1.7, 1.4, 1.2], "range_without_RPBE": [1.1, 0.9, 0.8]}}, "backward": {"rev-vdW-DF2_zero_point_change_to_the_top_eV": 0.01, "rev-vdW-DF2_prefactor_over_the_top_at_300_°C_per_s": "2.6e+12", "log10_rate_constant_per_s": {"rev-vdW-DF2": [1.6, 3.5, 4.8], "r²SCAN+rVV10": [1.4, 3.3, 4.6], "optB88-vdW": [1.4, 3.3, 4.6], "RPBE": [2.1, 3.9, 5.2], "range": [0.7, 0.6, 0.6], "range_without_RPBE": [0.2, 0.2, 0.2]}}}, "in_rev-vdW-DF2": {"apart": {"CH3CH2CHC*": "C to 2 Ru and 1 Si; C to 1 Ru", "CH3CHCHC*": "C to 2 Ru and 1 Si; C to 1 Ru (×2)", "H*": "H to 1 Ru"}, "along_the_path": {"before": {"eV_against_the_top_on_the_structures_mesh": -1.27, "parting_C4–H6_Å": 1.1, "bonded": "C to 2 Ru and 1 Si; C to 1 Ru"}, "top": {"eV_against_the_top_on_the_structures_mesh": 0.0, "parting_C4–H6_Å": 1.85, "bonded": "C to 2 Ru and 1 Si; C to 1 Ru (×2); H to 1 Ru and 1 Si"}, "after": {"eV_against_the_top_on_the_structures_mesh": -1.02, "parting_C4–H6_Å": 3.52, "bonded": "C to 2 Ru and 1 Si; C to 1 Ru (×2); H to 1 Ru"}}, "at_the_top": {"bonds_to_the_slab_Å": {"C1–Si(s)": [1.82], "C1–Ru(s)": [2.06, 2.18], "C2–Ru(s)": [2.23], "C4–Ru(s)": [2.41], "H6–Ru(s)": [1.67], "H6–Si(s)": [1.76]}, "own_bonds_Å": {"C1–C2": 1.42, "C2–C4": 1.41, "C4–C7": 1.5}, "bader_charge_e": -1.21, "bader_charges_e": {"C1": -1.02, "C2": -0.07, "C4": -0.06, "C7": 0.03}, "work_function_eV": {"clean": 5.14, "with_it": 4.24}, "d_band_centre_of_the_bonded_atoms_when_clean_eV": -1.33, "largest_move_of_a_slab_atom_Å": 0.35, "wavenumbers_cm-1": "22i 98 164 199 240 267 304 416 481 498 737 806 876 929 946 1031 1094 1189 1211 1283 1360 1415 1434 1461 1648 2936 2988 2995 3019 3039", "structure_Å": "C1 0.00 0.00 1.09; C2 -0.39 -0.92 2.10; H3 -1.42 -0.91 2.48; C4 0.48 -1.94 2.53; H5 1.56 -1.73 2.49; H6 0.52 -3.20 1.17; C7 0.04 -3.00 3.50; H8 0.18 -2.62 4.53; H9 -1.03 -3.25 3.36; H10 0.63 -3.92 3.40; Si(s) -1.26 0.71 -0.03; Ru(s) 1.65 0.40 -0.08; Ru(s) -0.02 -1.98 0.17; Si(s) 0.69 -4.39 -0.11"}}, "run_times": ["a search for a fragment's poses with the learned potential PET-MAD (74 atoms): 290 s on 16 vCPUs (AMD EPYC).", "a search for a step's saddles with the learned potential PET-MAD (74 atoms): 471 s on 16 vCPUs (AMD EPYC).", "rev-vdW-DF2 search for a saddle and its ends in our DFT code, with the learned potential PET-MAD choosing the steps (74 atoms): 516 s on 16 vCPUs (AMD EPYC).", "rev-vdW-DF2 relaxation of a slab in our DFT code (64 atoms): 22 s on 16 vCPUs (AMD EPYC).", "rev-vdW-DF2 single point on a slab in our DFT code, with a search for lower electronic states, 3 runs (64 to 74 atoms): 13 to 272 s each on 16 vCPUs (AMD EPYC).", "r²SCAN+rVV10 single point on a slab in our DFT code, with a search for lower electronic states, 2 runs (64 to 74 atoms): 79 to 98 s each on 16 vCPUs (AMD EPYC).", "optB88-vdW single point on a slab in our DFT code, with a search for lower electronic states, 2 runs (64 to 74 atoms): 22 to 32 s each on 16 vCPUs (AMD EPYC).", "RPBE single point on a slab in our DFT code, with a search for lower electronic states, 2 runs (64 to 74 atoms): 19 to 41 s each on 16 vCPUs (AMD EPYC).", "searches for saddles and their ends with a learned potential, and not DFT (74 atoms): 21 s on one shared H100.", "rev-vdW-DF2 force constants of an adsorbate by finite differences in our DFT code, 2 runs (74 atoms): 397 to 477 s each on 16 vCPUs (AMD EPYC)."]}